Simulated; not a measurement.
{"formula": "LaVO4", "space_group": "P2_1/c", "property": "an insulator's quasiparticle gap, with spin–orbit coupling", "method": {"name": "G₀W₀ with spin–orbit coupling, starting from the crystal as relaxed in r²SCAN", "program": "dft", "run_in": "G₀W₀ with spin–orbit coupling", "as_run": ["G₀W₀ from r²SCAN, by the DFT code, on the structure that r²SCAN relaxed in the DFT code, with the screening's full dependence on frequency and without phonons. Each band edge is then moved as spin–orbit coupling moves it in r²SCAN. G₀W₀'s gap includes the effect of the self-energy's off-diagonal terms."], "by_quantity": ["band gap, least direct gap: G₀W₀ from r²SCAN, plus r²SCAN's shift by spin–orbit coupling"], "in_general": "One step of many-body perturbation theory corrects the band edges, usually r²SCAN's. With elements beyond Ni, each then moves as spin–orbit coupling moves it in r²SCAN. Excitons and phonons are left out. On 23 heavy-atom crystals it missed measured gaps by 0.2 eV on average and 0.9 at worst, mostly too wide. Beyond those, CsF's was 0.8 too narrow. Those tests extrapolated the basis, where this calculation takes the DFT code's correction for it, and their errors needn't hold where compact d or f levels form a band edge. None of these tests had the self-energy's off-diagonal terms. The DFT code calculates the quasiparticle levels, and r²SCAN's with and without the coupling. Our own scripts extrapolate the first in k-points, apply the DFT code's correction for the incomplete basis and the effect of its off-diagonal terms, interpolate them onto the crystal's denser bands, and add the coupling's effect.", "caveats": ["No parameter was fitted to measurement, but r²SCAN is G₀W₀'s usual start here because it came nearest to measured gaps in tests, which may have included this crystal."]}, "caution": "Some of these results are doubtful; see the notes after them.", "values": {"band_gap_by_G₀W₀_plus_r²SCAN's_shift_by_spin–orbit_coupling_in_eV": 5.49, "least_direct_gap_by_G₀W₀_plus_r²SCAN's_shift_by_spin–orbit_coupling_in_eV": 5.59, "excess_of_the_least_direct_gap_over_the_band_gap_by_G₀W₀_plus_r²SCAN's_shift_by_spin–orbit_coupling_in_eV": 0.1}, "structure": {"cell": {"a": 6.724, "b": 7.29, "c": 8.4, "beta": 125.73}, "sites": [["La", "4e", 0.1756, 0.1564, 0.2781], ["V", "4e", 0.3138, 0.6649, 0.1988], ["O", "4e", 0.1116, 0.6562, 0.6141], ["O", "4e", 0.1814, 0.0016, 0.7541], ["O", "4e", 0.3424, 0.6054, 0.0181], ["O", "4e", 0.391, 0.2202, 0.1183]], "relaxed_in": "r²SCAN", "starting_structure": "a measured one from the Crystallography Open Database"}, "notes_on_the_results": {"notes": ["G₀W₀ from r²SCAN, by the DFT code, on the structure that r²SCAN relaxed in the DFT code, with the screening's full dependence on frequency and without phonons. Each band edge is then moved as spin–orbit coupling moves it in r²SCAN. G₀W₀'s gap includes the effect of the self-energy's off-diagonal terms.", "Band gap in G₀W₀, with spin–orbit coupling: 5.49 eV, indirect, from the zone-boundary point k = (0.5, 0, 0) to a point near k = (0.33, 0.33, 0.07). The least direct gap is 5.59 eV, at a point near k = (0.33, 0.11, 0.13). Here k is in the reciprocal axes of the conventional cell. Without the coupling the band gap is 5.49 eV. The steps and the error that follow are of that gap.", "In r²SCAN, G₀W₀'s two edge states lie 3.94 eV apart. The quasiparticles' weights Z are 0.75 at the top and 0.75 at the bottom.", "Convergence: 20 k-points, with the screening and the empty bands cut off at 100 eV, give an unconverged 5.84 eV between the two states that form the edges once the basis is corrected, but before the bands mix. Extrapolating the mesh, from 8 and 20 points, changes that by −0.01 eV. The DFT code's own correction for the incomplete basis, taken from two further runs on that finer mesh, one without it and one with it and with the program's own choice of bands and screening cutoff, changes it by −0.32 eV. The self-energy's off-diagonal terms, which let the bands mix, are from one more run on that mesh, with more bands, and change the gap by −0.02 eV. An edge lies between the mesh's points, where the correction is interpolated. The numerical error is about ±0.26 eV, mostly from the basis. That error's share from the basis isn't measured for this crystal, but is taken as 40% of the correction, and at least 0.25 eV. That of the mixing is taken as 1% of the gap.", "r²SCAN can mix the empty f levels of La with the d levels, which the off-diagonal terms can undo. The weights Z, the gaps between the same states and any remark on the bands' order are for the states before they mix. The compact d and f levels of La and V converge very slowly with the basis in GW, so where they form a band edge, the gap rests on the DFT code's correction for that basis, and may be off by a few tenths of an eV. But its accuracy isn't established for V, where the error may be larger.", "The self-energy's off-diagonal terms, which G₀W₀ usually leaves out, are included here. They change its band gap by −0.02 eV, and that figure may be off by an amount that isn't measured for this crystal."], "on_the_method": {"caveats": ["r²SCAN can mix the empty f levels of La with the d levels, which the off-diagonal terms can undo. The weights Z, the gaps between the same states and any remark on the bands' order are for the states before they mix. The compact d and f levels of La and V converge very slowly with the basis in GW, so where they form a band edge, the gap rests on the DFT code's correction for that basis, and may be off by a few tenths of an eV. But its accuracy isn't established for V, where the error may be larger.", "The self-energy's off-diagonal terms, which G₀W₀ usually leaves out, are included here. They change its band gap by −0.02 eV, and that figure may be off by an amount that isn't measured for this crystal.", "An edge lies between the mesh's points, where the correction is interpolated. The numerical error is about ±0.26 eV, mostly from the basis. That error's share from the basis isn't measured for this crystal, but is taken as 40% of the correction, and at least 0.25 eV. That of the mixing is taken as 1% of the gap."], "uncertainty_of_the_calculation": {"band gap": "0.26 eV"}}}, "run_times": {"this_calculation": ["G₀W₀@r²SCAN quasiparticle energies with their ground state (24 atoms, 8 k-points, 855 bands, 100 eV screening cutoff): 62 s on 4 vCPUs (AMD EPYC).", "G₀W₀@r²SCAN quasiparticle energies with their ground state (24 atoms, 20 k-points, 855 bands, 100 eV screening cutoff): 75 s on 16 vCPUs (AMD EPYC).", "G₀W₀@r²SCAN quasiparticle energies without the basis correction, with their ground state (24 atoms, 20 k-points, 855 bands, 100 eV screening cutoff): 2.3 min on 16 vCPUs (Intel Xeon).", "G₀W₀@r²SCAN quasiparticle energies with the basis correction, with their ground state (24 atoms, 20 k-points, 610 bands, 101 eV screening cutoff): 2.4 min on 16 vCPUs (Intel Xeon).", "G₀W₀@r²SCAN quasiparticle energies with the basis correction and off-diagonal terms, with their ground state (24 atoms, 20 k-points, 748 bands, 101 eV screening cutoff): 4.6 min on 16 vCPUs (Intel Xeon).", "r²SCAN single point with band energies, 2 runs (24 atoms, 36 k-points): 12 s (bands at 7 k-points) and 15 s (bands at 2 k-points) on 4 vCPUs (AMD EPYC).", "r²SCAN+SOC single point with band energies (24 atoms, 36 k-points, with a search for the band edges over many further k-points): 32 s on 16 vCPUs (AMD EPYC).", "Together these used 3.0 vCPU-hours."]}}